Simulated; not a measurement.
{"formula": "Au8Al3", "space_group": "R-3c", "property": "Bader charges", "method": {"name": "r²SCAN, with Bader's analysis of the density", "program": "our DFT code", "known_error": "In our tests on over 100 crystals, our DFT code's and VASP's mean charges of an element differed by 0.01 e in the median, and by about 0.3 e at most, in perchlorates, where our DFT code's match a calculation with all the electrons."}, "notes": ["Sites are numbered by element in the order of the structure's list, and are given only where an element's atoms differ by 0.05 e or more.", "A Bader charge is not an oxidation state: in a salt it's usually smaller, and in an alloy it also counts how the atoms share the space.", "Our own script averages the atoms' charges, and gives any maximum of the density on a bond between two like atoms of a non-metal or metalloid to those atoms.", "Electrons between the atoms, as in an electride, count as an atom's unless the density has a maximum there.", "The values leave out spin–orbit coupling."], "structure": {"cell": {"a": 7.765, "c": 42.356}, "sites": [["Au", "12c", 0, 0, 0.0628], ["Au", "12c", 0, 0, 0.2175], ["Au", "36f", 0.0004, 0.2607, 0.1142], ["Au", "36f", 0.0003, 0.3534, 0.8503], ["Al", "6b", 0, 0, 0], ["Al", "12c", 0, 0, 0.1563], ["Al", "18e", 0.3167, 0, 0.25]], "relaxed_in": "r²SCAN", "starting_structure": "a calculated one from the Materials Project"}, "values": {"mean_charges_e": {"Au": -0.72, "Al": 1.93}, "charges_of_unlike_sites_e": {"Au1": -0.77, "Au2": -0.83, "Au3": -0.65, "Au4": -0.75, "Al1": 2.04, "Al2": 1.94, "Al3": 1.89}, "mean_basin_volumes_Å3": {"Au": 20.6, "Al": 6.5}}, "ground_state": {"method": "r²SCAN", "program": "our DFT code", "energy_above_hull_meV_per_atom": 0, "magnetic_order": "none"}, "run_times": {"this_property": ["Our DFT code, r²SCAN single point with Bader charges (44 atoms, 196 k-points): 73 s on 16 vCPUs (AMD EPYC)."]}}